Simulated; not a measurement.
{"material": "amorphous W₆₈Y₂₀Al₁₂", "nominal_atomic_percent": {"Al": 12.0, "W": 68.0, "Y": 20.0}, "how_its_cells_were_made": "The learned potential PET-MAD-S 1.6 cooled 6 melts of about 100 atoms (starting temperature 3000 to 3600 K) at 33 to 39 K/ps, with its pressure corrected to DFT's, to 45% of their starting temperature, and then to 300 K in a few ps. VASP, in r²SCAN at one k-point, without spin, then relaxed each glass's atoms and volume at 0 K. So fast a quench leaves more disorder than a real glass has, and the composition may really crystallise or unmix.", "caution": "Some of these results are doubtful; see the notes after them.", "cells": 6, "density": {"method": "The volume that VASP's r²SCAN gave after the learned potential's quench.", "known_error": "Against 31 measured amorphous metals it was 3% high on average, and its root-mean-square error in a change was 9%.", "g_per_cm3": 12.6}, "resistivity": {"method": "Calculated by the Kubo–Greenwood formula, in r²SCAN without spin, by our plane-wave PAW DFT code, at 500 eV on a shifted 3×3×3 mesh. The formula's delta function is broadened to a half-width of 0.1 eV at 1/e of its height. The cells' conductivities are averaged over the axes and then over the cells. The structure is VASP's relaxed one, with no thermal motion, so the temperature enters only by the Fermi function. Spin–orbit coupling, localisation beyond the cell, and a real sample's impurities, voids and surfaces are left out.", "known_error": "It narrowly missed our bar on 93 measured amorphous metals with under 40% of Mn, Fe and Co. It was about 10% low on average, and the root-mean-square error of the logarithm was 26% (32% among films), against 53% for one constant. By a split made afterwards, the 71 that are based on transition metals give 21% against 28%, with 83% of clearly different pairs in the right order, where our bar is 85%. All ten that measure over 300 µΩ cm came out at 0.4 to 0.7 of that. Only one of the 93 held nitrogen, and none was a boride or phosphide of an early transition metal.", "numerical_tests": "In tests on other cells, a 4×4×4 mesh moved seven resistivities by −2 to +7%. In PBEsol, 200 atoms moved three glasses' by about 1%, and raised a better conductor's by 19%. Our own sum on VASP's matrix elements agreed within 3% in three cells, in r²SCAN and PBEsol.", "cautions": ["Some of these results are doubtful; see the notes after them."], "at_300_k_microohm_cm": 179.0, "its_standard_error_over_the_cells": 5.0, "by_cell_microohm_cm": {"1": 167.0, "2": 172.0, "3": 181.0, "4": 175.0, "5": 205.0, "6": 177.0}, "at_other_broadenings_microohm_cm": {"0.05 eV": 180.0, "0.2 eV": 175.0, "0.4 eV": 167.0}, "notes_on_the_results": {"cautions": ["In cells 1, 2, 5 and 6, the program found no broadening at which the conductivity is level at 300 K.", "Among the checked alloys that were calculated at 100 to 200 µΩ cm, one constant did as well as this method (22%), so a small difference from another such alloy may not be real."]}}, "thermal_conductivity": {"method": "The electrons' part is from the same Kubo–Greenwood sums, in r²SCAN without spin, by our plane-wave PAW DFT code. The vibrations' part is by the harmonic theory of Allen and Feldman, in r²SCAN without spin, by our plane-wave PAW DFT code. That relaxed the atoms of cells 1 and 2 again, and found the force constants by perturbation theory, at 500 eV and Γ with the levels smeared by 0.2 eV. They were interpolated to 4×4×4 wavevectors, and the theory's delta function was given a standard deviation of 0.45 to 0.46 meV. The structure is frozen at every temperature. Anharmonicity and the long free paths of sound waves are left out.", "known_error": "It failed our check on 17 totals from laboratories, with a root-mean-square error of the logarithm of 44%, against 42% for a guess from one resistivity for all. Without one paper's three Fe–Sn films, whose values are indirect, those are 27 and 39%. By a split made afterwards, the seven non-magnetic ones, all bulk glasses of Zr or Pd, give 9 and 15%, but are too few to judge by. The electrons' part has the resistivity's error. In five non-magnetic glasses the vibrations' part was 0.4 to 0.8 of what the measured total leaves after the Wiedemann–Franz law. Only room temperature was compared.", "total_at_300_k_w_per_m_k": 4.57, "electrons_part_at_300_k_w_per_m_k": 4.12, "their_lorenz_number_v2_per_k2": 2.45e-08, "vibrations_part_at_300_k_w_per_m_k": 0.45, "total_by_temperature_w_per_m_k": {"100 K": 1.74, "150 K": 2.47, "200 K": 3.17, "250 K": 3.87, "300 K": 4.57, "400 K": 5.98, "500 K": 7.4, "600 K": 8.83}}, "thermopower": {"method": "The same Kubo–Greenwood sums, in r²SCAN without spin, by our plane-wave PAW DFT code.", "known_error": "It isn't converged in the mesh or the broadening, and halving or doubling that flipped its sign in about a third of 270 alloys. In three papers' nine glasses, eight of them based on Ca or Ga, its sign was right, and its root-mean-square error was 4 µV/K, against 6 for guessing zero. It didn't follow their changes with composition.", "at_300_k_microvolt_per_k": 1.9, "its_standard_error_over_the_cells": 0.5, "at_other_broadenings_microvolt_per_k": {"0.05 eV": 0.4, "0.2 eV": 1.7}}, "density_of_states": {"method": "Our sums over the same levels, in r²SCAN without spin, by our plane-wave PAW DFT code, each broadened by exp(−x²/s²) with s = 0.15 eV, and counting both spins.", "known_error": "It wasn't checked against measurements. A measured Sommerfeld coefficient is larger than the bare one, by the electrons' coupling to vibrations and spins.", "at_the_fermi_level_per_ev_and_atom": 0.72, "bare_sommerfeld_coefficient_mj_per_k2_and_mole_of_atoms": 1.7, "by_depth_below_the_fermi_level_per_ev_and_atom": {"0.5 eV": 0.86, "1 eV": 0.95, "1.5 eV": 1.04, "2 eV": 1.07, "2.5 eV": 1.08, "3 eV": 0.97, "3.5 eV": 0.8, "4 eV": 0.62, "4.5 eV": 0.56, "5 eV": 0.57, "5.5 eV": 0.38, "6 eV": 0.23, "6.5 eV": 0.17, "7 eV": 0.14, "7.5 eV": 0.11, "8 eV": 0.08}}, "thermodynamics": {"method": "Our harmonic sums over the modes of cells 1 and 2, in r²SCAN without spin, by our plane-wave PAW DFT code, at constant volume and with no part for electrons or spins.", "known_error": "They weren't checked against measurements. They leave out anharmonicity, expansion, the glass transition and the configurational entropy.", "heat_capacity_j_per_g_k": {"100 K": 0.119, "150 K": 0.142, "200 K": 0.153, "250 K": 0.159, "300 K": 0.163, "400 K": 0.166, "500 K": 0.168, "600 K": 0.169}, "vibrational_entropy_at_300_k_j_per_k_and_mole_of_atoms": 37.5, "zero_point_energy_mev_per_atom": 27.4}, "notes_on_the_results": {"caution": ["Some or all of this alloy's cells have partly unmixed, into domains about as wide as a cell. So the values can depend on the cell's size, and needn't be a uniform glass's."]}, "run_times": ["r²SCAN ground state and Kubo–Greenwood sums in our DFT code, 6 runs (100 atoms): 288 to 356 s each on 16 vCPUs (AMD EPYC).", "r²SCAN relaxation, perturbation theory and Allen–Feldman sums in our DFT code, 2 runs (100 atoms): 2,654 to 2,754 s each on 16 vCPUs (AMD EPYC)."]}